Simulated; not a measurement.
{"formula": "Ca3Pd2Ga3Ge", "space_group": "P-62m", "property": "plasma frequency and Fermi velocity", "method": {"name": "r²SCAN", "program": "The DFT code and BoltzTraP2 26.3.1", "known_error": "In our tests on 28 metals, its plasma frequencies missed the measured ones by 13% in the median and were mostly too high, most of all in the magnets Fe and FeSn, at 1.7 and 2.6 times the measured."}, "notes": ["BoltzTraP2 interpolated the bands from 629 irreducible k-points. The sums over the Fermi surface are at 300 K, without spin–orbit coupling. The plasma frequency is Drude's, unscreened. All electrons are taken to have one mean free path λ, which isn't calculated. Correlations that make electrons heavier are left out."], "values": {"plasma_frequency_eV": 3.76, "rms_fermi_velocity_1e5_m_per_s": 5.9, "resistivity_times_mean_free_path_1e-16_ohm_m2": 22.1, "lowest_plasma_frequency_eV": 3.73, "highest_plasma_frequency_eV": 3.84, "resistivity_times_mean_free_path_along_best_axis_1e-16_ohm_m2": 21.7, "resistivity_times_mean_free_path_along_worst_axis_1e-16_ohm_m2": 22.8}, "structure": {"cell": {"a": 7.333, "c": 3.946}, "sites": [["Ca", "3f", 0.4059, 0, 0], ["Pd", "2d", "1/3", "2/3", 0.5], ["Ga", "3g", 0.7382, 0, 0.5], ["Ge", "1a", 0, 0, 0]], "relaxed_in": "r²SCAN", "starting_structure": "a calculated one from the Open Quantum Materials Database"}, "ground_state": {"method": "r²SCAN", "program": "dft", "energy_above_hull_meV_per_atom": 117, "magnetic_order": "none"}, "notes_on_the_results": {"notes": ["The plasma frequency is 3.73 eV in the ab plane and 3.84 along c, with a root mean square of 3.76. On their own k-mesh, these sums have 0.32 states per eV and atom at the Fermi level.", "The resistivity times λ is 21.7 × 10⁻¹⁶ Ω m² in the ab plane and 22.8 along c, with a harmonic mean of 22.1."]}, "run_times": {"this_property": ["r²SCAN single point with band energies, 2 runs (9 atoms, 270 k-points): 45 s (bands at 108 k-points) and 55 s (bands at 56 k-points) on 4 vCPUs (Intel Xeon).", "r²SCAN single point with band energies, 5 runs (9 atoms, 270 k-points): from 15 s (bands at 252 k-points) to 46 s (bands at 320 k-points) on 16 vCPUs, summing to 2.2 min.", "BoltzTraP2, band interpolation and Boltzmann transport, 4 runs (9 atoms): from 7 s (4 bands, 56 irreducible k-points) to 12 s (5 bands, 629 irreducible k-points) on 4 vCPUs (AMD EPYC), summing to 36 s.", "Together these used 45 vCPU-minutes."]}}